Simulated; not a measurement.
{"formula": "NH4La(C2O4)2", "space_group": "P2_1/c", "property": "effective masses", "method": {"name": "r²SCAN+rVV10 without spin–orbit coupling or phonons, as the bare bands' conductivity masses, averaged over each edge's carriers at 300 K", "program": "The DFT code and BoltzTraP2 26.3.1"}, "notes": ["A carrier's mass is the harmonic mean over directions.", "The distance to the next band is the least at one k-point, among the states within 0.1 eV of the edge.", "Coordinates of k are in the reciprocal axes of the conventional cell.", "The remaining notes are on the crystal's structure and ground state.", "The gap in r²SCAN+rVV10 is typically 20 to 30% too narrow, by our tests."], "caution": "Some of these results are doubtful; see the notes after them.", "values": {"electron_mass_mₑ": 3.8, "electron_masses_by_direction_mₑ": {"at 2° from a": 1.5, "at 2° from the normal to the ab plane": 10, "along b": 30}, "electron_density_of_states_mass_mₑ": 6.3, "effective_density_of_conduction_states_at_300_K_per_cm3": 4e+20, "conduction_bottom_at": "zone-boundary point k = (0.5, 0.5, 0.5)", "distance_to_the_next_conduction_band_eV": 0.0, "hole_mass_mₑ": 5.7, "hole_masses_by_direction_mₑ": {"at 5° from [101]": 3.0, "at 26° from the normal to the bc plane": 9.7, "along b": 10}, "hole_density_of_states_mass_mₑ": 8.5, "effective_density_of_valence_states_at_300_K_per_cm3": 6.2e+20, "valence_top_at": "near k = (0.38, 0, 0.12)", "distance_to_the_next_valence_band_eV": 0.0}, "structure": {"cell": {"a": 5.452, "b": 15.59, "c": 8.844, "beta": 89.61}, "sites": [["N", "4e", 0.0867, 0.1311, 0.318], ["H", "4e", 0.0202, 0.6343, 0.2772], ["H", "4e", 0.0165, 0.6059, 0.0938], ["H", "4e", 0.1446, 0.1919, 0.3475], ["H", "4e", 0.2372, 0.0933, 0.2991], ["La", "4e", 0.4265, 0.5988, 0.6866], ["C", "4e", 0.0943, 0.0297, 0.9623], ["C", "4e", 0.3302, 0.7254, 0.3863], ["C", "4e", 0.4005, 0.5279, 0.0394], ["C", "4e", 0.4323, 0.2374, 0.5435], ["O", "4e", 0.042, 0.0648, 0.8399], ["O", "4e", 0.2383, 0.7342, 0.7785], ["O", "4e", 0.2463, 0.6573, 0.4427], ["O", "4e", 0.241, 0.561, 0.9563], ["O", "4e", 0.2954, 0.0379, 0.0307], ["O", "4e", 0.3445, 0.2238, 0.9317], ["O", "4e", 0.3465, 0.1706, 0.6022], ["O", "4e", 0.4169, 0.5357, 0.1806]], "relaxed_in": "r²SCAN+rVV10", "starting_structure": "a calculated one from the Materials Project"}, "ground_state": {"method": "r²SCAN+rVV10", "program": "dft", "energy_above_hull_meV_per_atom": 50, "magnetic_order": "none"}, "notes_on_the_results": {"notes": ["Two bands meet at the conduction bottom, to within 5 meV.", "The valence band comes within 0.02 eV of its top at the zone-boundary point k = (0.5, 0.5, 0) too."], "on_the_method": {"known_error": "We have no test on bands as narrow as its electrons' and holes', whose masses depend strongly on the functional, and whose real carriers often hop as small polarons."}}, "run_times": {"this_property": ["r²SCAN+rVV10 single point with band energies, 6 runs (72 atoms, 12 k-points): from 9 s (bands at 2 k-points) to 1.7 min (bands at 320 k-points) on 16 vCPUs (AMD EPYC), summing to 6.5 min.", "BoltzTraP2, band interpolation and Boltzmann transport (72 atoms, 12 bands, 439 irreducible k-points): 4 s on 4 vCPUs (Intel Xeon).", "Together these used 1.7 vCPU-hours."]}}